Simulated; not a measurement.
{"fragment": "CF2CO", "formula": "C2OF2", "face": "Ru(0001)", "about": "Part of a network of reactions for the thermal atomic layer deposition of Ru on itself. The slab was cut from the crystal at rev-vdW-DF2's lattice (a = 2.711, c = 4.276 Å), and is 6.4 Å thick, with its lowest 50% of atoms held. In rev-vdW-DF2's tests of this slab with Cl, CO and an adatom, a finer k-mesh than the energies' moved an energy of adsorption by up to 0.01 eV (0.5%), a wider cell (where the site was the same) by 0.01 eV (0.6%), and more held layers by 0.07 eV (3.3%), where the percentages are of those energies' mean size.", "method": "Plane-wave PAW DFT. rev-vdW-DF2 made the structures and vibrations, from starts that learned potentials proposed, and r²SCAN+rVV10, optB88-vdW and RPBE are single points on those structures. optB88-vdW is close kin to rev-vdW-DF2, so their agreement shows little, and RPBE has no dispersion, so it binds large fragments too weakly. A star marks what is adsorbed. Each fragment is alone in its cell on a clean face, where a film that grows is crowded and rough. Energies are electronic, with no zero-point energy unless they say so. The slab is Ru64, with its lowest 32 atoms held, in a cell of 1.02 nm² by 22.5 Å, with a dipole correction. Its k-mesh is 2×2 shifted for structures and 3×3 shifted for energies, which are extrapolated from a Gaussian smearing of 0.2 eV. Each energy had a search for lower electronic states. rev-vdW-DF2's also tested for a magnet, and the other methods have spin only where it found one. Free molecules and solids were relaxed in rev-vdW-DF2 too, in cells and meshes of their own, and each method has one cutoff for them and the slab. Atoms count as bonded within 1.22 times the sum of their covalent radii plus 0.1 Å, and hollows of different stacking aren't told apart. Wavenumbers are with the slab held still, so by the reduced mass the stretch of a bond to one of its atoms is too low, by up to about half where that atom is much the lighter.", "search": "The learned potential PET-MAD relaxed 112 starts, which were made by docking it at random sites. It then tried 96 changes to the lowest. Another learned potential relaxed 144 more starts. DFT relaxed 3 of the proposed structures.", "known_errors": ["Against 9 binding energies of H, O and small molecules on Ru, Rh and Ir, derived from measurements, the mean absolute error was 0.33 eV (29% of the mean size) in rev-vdW-DF2, 0.49 (43%) in r²SCAN+rVV10, 0.33 (29%) in optB88-vdW and 0.29 (25%) in RPBE. In rev-vdW-DF2, all of them were too strong. RPBE's error is mostly that of NH₃ and two alkanes, which it binds too weakly or not at all. In rev-vdW-DF2, 7 differences between them of over 0.2 eV (0.61 on average) were 25% off, and 100% had the right sign. So rev-vdW-DF2 missed our pass mark (0.2 eV and 25%, with differences under 50% off and 85% right in sign). Trends between faces are barely tested. No measured case had a halogen, a precursor or a large ligand, or was on Mo or a compound.", "A random 75 early fragments were searched again, about three times as hard and from another seed. In rev-vdW-DF2 that found a state over 0.1 eV lower (3% of a mean formation energy) in 6 of them, by at most 0.8 eV. The larger ones among them had had about 50 to 65 starts on PET-MAD, where later ones have 112."], "adsorption_energy_eV": {"reaction": "CF2CO(g) → CF2CO*", "rev-vdW-DF2": -3.28, "r²SCAN+rVV10": -3.75, "optB88-vdW": -3.22, "RPBE": -2.18, "range": "1.57 eV, 51% of their mean size (0.53 eV without RPBE)", "signs": "agree"}, "formation_energy_eV": {"reaction": "H2O(g) + 2 CH4(g) + 2 HF(g) → CF2CO* + 6 H2(g)", "rev-vdW-DF2": 3.41, "r²SCAN+rVV10": 3.57, "optB88-vdW": 3.34, "RPBE": 4.81, "range": "1.47 eV, 39% of their mean size (0.23 eV without RPBE)", "signs": "agree"}, "desorption": {"about": "Whole, by detailed balance with an ideal gas, assuming that every collision sticks with no barrier, on 15 sites a nm². It may react sooner. The adsorbate's atoms vibrate harmonically on a rigid slab, with imaginary modes and those under 50 cm⁻¹ raised to that, which understates the entropy of what is loosely bound.", "°C": [200, 300, 400], "rev-vdW-DF2_zero_point_change_on_adsorbing_eV": 0.01, "free_energy_of_adsorption_at_10_Pa_eV": {"rev-vdW-DF2": [-1.88, -1.59, -1.31], "r²SCAN+rVV10": [-2.35, -2.06, -1.77], "optB88-vdW": [-1.82, -1.53, -1.24], "RPBE": [-0.78, -0.49, -0.2]}, "log10_rate_constant_per_s": {"rev-vdW-DF2": [-16.1, -10.1, -5.9], "r²SCAN+rVV10": [-21.1, -14.2, -9.4], "optB88-vdW": [-15.4, -9.5, -5.4], "RPBE": [-4.3, -0.4, 2.4], "range": [16.8, 13.8, 11.8], "range_without_RPBE": [5.7, 4.7, 4.0]}}, "in_rev-vdW-DF2": {"bonded": "O to 1 Ru; C to 3 Ru; C to 1 Ru", "bonds_to_the_slab_Å": {"O1–Ru(s)": [2.08], "C2–Ru(s)": [2.06, 2.35, 2.4], "C3–Ru(s)": [2.11]}, "own_bonds_Å": {"O1–C2": 1.3, "C2–C3": 1.47, "C3–F4": 1.35, "C3–F5": 1.41}, "bader_charge_e": -0.84, "bader_charges_e": {"O1": -1.0, "C2": 0.46, "C3": 0.95, "F4": -0.62, "F5": -0.62}, "work_function_eV": {"clean": 5.3, "with_it": 5.62}, "d_band_centre_of_the_bonded_atoms_when_clean_eV": -1.46, "largest_move_of_a_slab_atom_Å": 0.08, "wavenumbers_cm-1": "67 107 158 192 219 286 337 407 457 553 664 810 967 1145 1245", "poses_and_their_eV_above_it_on_the_structures_mesh": [["O to 1 Ru; C to 3 Ru; C to 1 Ru", 0.0], ["O to 1 Ru; C to 3 Ru; C to 1 Ru", 0.02], ["O to 1 Ru; C to 2 Ru; C to 1 Ru", 0.67]], "structure_Å": "O1 0.00 0.00 2.03; C2 1.08 0.62 1.64; C3 1.34 2.00 2.08; F4 0.61 2.50 3.10; F5 2.68 2.28 2.38; Ru(s) -0.57 -0.06 0.03; Ru(s) 2.20 -0.07 0.06; Ru(s) 0.82 2.35 0.06"}, "run_times": ["a search for a fragment's poses with the learned potential PET-MAD (69 atoms): 638 s on 16 vCPUs (Intel Xeon).", "relaxations with a learned potential, and not DFT (69 atoms): 17 s on one shared H100.", "rev-vdW-DF2 relaxation of a slab, 4 runs (64 to 69 atoms): 29 to 174 s each on 16 vCPUs (AMD EPYC, Intel Xeon).", "rev-vdW-DF2 single point on a slab, with a search for lower electronic states, 3 runs (64 to 69 atoms): 16 to 373 s each on 16 vCPUs (AMD EPYC).", "r²SCAN+rVV10 single point on a slab, with a search for lower electronic states, 2 runs (64 to 69 atoms): 123 to 130 s each on 16 vCPUs (AMD EPYC).", "optB88-vdW single point on a slab, with a search for lower electronic states, 2 runs (64 to 69 atoms): 32 to 189 s each on 16 vCPUs (AMD EPYC, Intel Xeon).", "RPBE single point on a slab, with a search for lower electronic states, 2 runs (64 to 69 atoms): 24 to 92 s each on 16 vCPUs (AMD EPYC, Intel Xeon).", "rev-vdW-DF2 force constants of an adsorbate by finite differences in the DFT code (69 atoms): 704 s on 16 vCPUs (Intel Xeon)."]}